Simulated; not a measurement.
{"formula": "MgCd4Te5", "space_group": "I-4m2", "property": "phonon spectrum", "method": {"name": "harmonic phonons by finite displacements in r²SCAN+rVV10", "program": "The DFT code for the forces and phonopy 4.13 for the dynamical matrices, with our own scripts for the force constants, their interpolation and the sums", "known_error": "In our tests of r²SCAN on insulators without moments, the highest optical frequency at Γ, without any longitudinal shift, was typically 1.3% from the measured one (91 crystals) and the entropy at 298 K 1.2% (62), with nine in ten within about 6 and 4%, but one soft polar mode was 30% too low. Those tests had phonopy's usual interpolation, and not this one, which hasn't been tested against measurement. It's least sure for the softest sound waves, which it can make too stiff or too soft, and so for the displacements, above all in layers, chains or molecules."}, "notes": ["The LO–TO splitting is from Born charges and ε∞ found by perturbation theory with r²SCAN.", "The optical frequencies at Γ are without the shift of the longitudinal modes.", "On a superlattice under 10 Å across the displacements may be off by 5% or more, since it has few of the long waves on which they rest.", "The sums over the modes are given whether or not the crystal survives to each temperature, and leave out anharmonicity and thermal expansion.", "An instability between the calculated wavevectors could be missed, as could a weak one to a uniform strain.", "The Debye temperature is that of a Debye spectrum with the same mean frequency, and can lie far from the usual one, which rests on the sound waves.", "Wavevectors q are in the reciprocal axes of the conventional cell.", "The values leave out spin–orbit coupling.", "The remaining notes are on the crystal's structure and ground state.", "The gap in r²SCAN+rVV10 is typically 20 to 30% too narrow, by our tests.", "With spin–orbit coupling a gap in r²SCAN+rVV10 is usually too narrow, so it needn't be nearer the real one than the gap without."], "structure": {"cell": {"a": 4.602, "c": 32.477}, "sites": [["Mg", "2a", 0, 0, 0], ["Cd", "4e", 0, 0, 0.1997], ["Cd", "4e", 0, 0, 0.4009], ["Te", "2c", 0, 0.5, 0.25], ["Te", "4f", 0, 0.5, 0.0484], ["Te", "4f", 0, 0.5, 0.6494]], "relaxed_in": "r²SCAN+rVV10", "starting_structure": "a calculated one, made by putting other elements into a structure from the Materials Project or the Crystallography Open Database and relaxing it with the learned potential PET-OMat"}, "values": {"has_imaginary_modes": false, "highest_frequency_cm-1": 281, "optical_frequencies_at_gamma_cm-1": [29, 29, 31, 31, 33, 33, 44, 44, 59, 65, 109, 118, 140, 140, 142, 142, 142, 143, 145, 145, 147, 147, 154, 162, 242, 242, 271], "highest_longitudinal_frequency_at_gamma_cm-1": 281, "frequencies_at_zone_boundary_cm-1": {"q = (0, 0, 1)": [17, 17, 19, 19, 30, 33, 33, 34, 34, 34, 44, 44, 85, 94, 129, 137, 140, 140, 142, 142, 144, 144, 147, 147, 154, 160, 165, 242, 242, 281], "q = (1/2, 0, 1/2)": [28, 28, 29, 30, 32, 35, 39, 41, 47, 53, 94, 98, 101, 109, 114, 140, 140, 143, 143, 144, 144, 144, 145, 146, 149, 152, 154, 244, 246, 259], "q = (1/2, 1/2, 0)": [34, 35, 36, 39, 39, 42, 44, 53, 55, 63, 119, 121, 122, 124, 125, 127, 127, 129, 138, 138, 148, 149, 149, 149, 151, 153, 154, 230, 255, 255]}, "dispersion_cm-1": {"(ζ, 0, 0)": {"ζ = 0": [0, 0, 0, 29, 29, 31, 31, 33, 33, 44, 44, 59, 65, 109, 118, 140, 141, 142, 142, 143, 145, 145, 147, 147, 154, 160, 162, 242, 251, 271], "ζ = 1/2*": [28, 28, 30, 30, 31, 32, 41, 42, 46, 53, 94, 99, 100, 109, 114, 140, 140, 143, 143, 144, 144, 144, 145, 146, 149, 153, 154, 244, 247, 259], "ζ = 1": [17, 17, 19, 19, 30, 33, 33, 34, 34, 34, 44, 44, 85, 94, 129, 137, 140, 140, 142, 142, 144, 144, 147, 147, 154, 160, 165, 242, 242, 281]}, "(ζ, ζ, 0)": {"ζ = 0": [0, 0, 0, 29, 29, 31, 31, 33, 33, 44, 44, 59, 65, 109, 118, 140, 141, 142, 142, 143, 145, 145, 147, 147, 154, 160, 162, 242, 251, 271], "ζ = 1/4*": [26, 26, 30, 33, 39, 41, 51, 52, 57, 66, 78, 90, 91, 110, 118, 131, 135, 143, 145, 145, 147, 148, 148, 149, 150, 151, 154, 245, 248, 256], "ζ = 1/2": [34, 35, 36, 39, 39, 42, 44, 53, 55, 63, 119, 121, 122, 124, 125, 127, 127, 129, 138, 138, 148, 149, 149, 149, 151, 153, 154, 230, 255, 255]}, "(0, 0, ζ)": {"ζ = 0": [0, 0, 0, 29, 29, 31, 31, 33, 33, 44, 44, 59, 65, 109, 119, 140, 140, 142, 142, 143, 145, 145, 147, 147, 151, 162, 165, 242, 242, 281], "ζ = 1/2*": [9, 9, 16, 25, 25, 32, 32, 34, 34, 44, 44, 47, 76, 102, 124, 140, 140, 141, 142, 142, 144, 144, 147, 147, 153, 161, 165, 242, 242, 281], "ζ = 1": [17, 17, 19, 19, 30, 33, 33, 34, 34, 34, 44, 44, 85, 94, 129, 137, 140, 140, 142, 142, 144, 144, 147, 147, 154, 160, 165, 242, 242, 281]}}, "density_of_states": {"bin_width_cm-1": 20, "percent_of_modes": [1, 18, 14, 3, 4, 9, 9, 32, 0, 0, 0, 1, 9, 0]}, "mean_frequency_cm-1": 113, "mean_frequency_by_element_cm-1": {"Mg": 228, "Cd": 95, "Te": 104}, "debye_temperature_of_the_mean_frequency_K": 216, "widest_gap_cm-1": 65, "branch_groups": [{"branches": 27, "range_cm-1": [0, 165], "kinetic_energy_percent": {"Te": 54, "Cd": 44}}, {"branches": 3, "range_cm-1": [230, 281], "kinetic_energy_percent": {"Mg": 88, "Te": 11}}], "zero_point_energy_meV_per_atom": 21.0, "vibrational_free_energy_meV_per_atom": {"50 K": 19, "100 K": 11, "200 K": -20, "298 K": -62, "600 K": -235, "1000 K": -525}, "vibrational_entropy_J_per_K_mol_atoms": {"50 K": 10.1, "100 K": 21.3, "200 K": 36.3, "298 K": 45.8, "600 K": 63.0, "1000 K": 75.6}, "isochoric_heat_capacity_J_per_K_mol_atoms": {"50 K": 12.5, "100 K": 19.5, "200 K": 23.3, "298 K": 24.2, "600 K": 24.7, "1000 K": 24.9}, "isochoric_specific_heat_at_298_K_J_per_g_K": 0.217, "mean_on_site_force_constant_N_per_m": {"Mg": 80, "Cd": 77, "Te": 102}, "rms_displacement_along_one_axis_at_298_K_Å": {"Mg": 0.152, "Cd": 0.163, "Te": 0.142}, "rms_displacement_along_one_axis_at_0_K_Å": {"Mg": 0.064, "Cd": 0.049, "Te": 0.044}, "rms_displacement_by_axis_at_298_K_Å": {"Mg": {"c": 0.156, "perpendicular to c": 0.15}, "Cd": {"c": 0.169, "perpendicular to c": 0.16}, "Te": {"c": 0.149, "perpendicular to c": 0.138}}}, "ground_state": {"method": "r²SCAN+rVV10", "program": "dft", "energy_above_hull_meV_per_atom": 1, "magnetic_order": "none"}, "notes_on_the_results": {"notes": ["The force constants are from frozen waves at 4 distinct wavevectors, on a superlattice that is at least 9 Å across. One 10.5 Å across wasn't run, since it might have passed our limits on one calculation's memory, time or number of runs. One further wave was calculated apart, and the interpolation doesn't use it.", "For the interpolation, each force constant, apart from the dipoles' part, which is summed by Ewald's method, is shared among its pair's periodic images, with weights that fall as the seventh power of their distance, and the shares are then adjusted to meet Born and Huang's conditions of rotational invariance and zero stress. That leaves the modes at the superlattice's own wavevectors as they were calculated.", "Calculated apart, the lowest mode is 29 cm⁻¹ at q = (1/5, 1/5, 0), where the interpolation gives 23.", "The zone's boundary is listed only where a wave doubles the cell. The softest mode there has 51% of its kinetic energy on Te and 49% on Cd, and moves the atoms mostly perpendicular to c.", "The dispersion's lines are in the reciprocal axes of the conventional cell, and run from Γ up to the wave that doubles the primitive cell. A point with * is interpolated, which is least sure for the lowest branches, and can make a real mode imaginary, or an imaginary one real. At ζ = 0 the longitudinal modes have their shift for that direction. On a superlattice under 10 Å across, a low mode with * can be off by half or more, as one was in our test of HfVGe."]}, "run_times": {"this_property": ["r²SCAN+rVV10 single point, 39 runs: from 15 s (10 atoms, 60 k-points) to 14 min (50 atoms, 12 k-points) on 4 vCPUs, summing to 2.5 h.", "r²SCAN+rVV10 single point, 16 runs: from 25 s (10 atoms, 200 k-points) to 1.7 min (20 atoms, 100 k-points) on 16 vCPUs, summing to 14 min.", "r²SCAN+rVV10 single point, 2 runs (20 atoms, 100 k-points): 4 s each on one H100 GPU.", "r²SCAN DFPT permittivity and Born charges with their ground state (10 atoms, 81 k-points, 200-point k-mesh for the density and further k-points of its own for the field's response): 7.5 min on 4 vCPUs (Intel Xeon 6975P-C).", "phonopy, phonon spectrum and thermal properties from given force constants (10 atoms): 2 s on 4 vCPUs (AMD EPYC).", "phonopy, phonon spectrum and thermal properties from given force constants (10 atoms): 9 s on 1 vCPU (Intel Xeon).", "phonopy, phonon density of states from given force constants (10 atoms): 3 s on 1 vCPU (Intel Xeon).", "phonopy, phonon dispersion from given force constants (10 atoms): 1 s on 1 vCPU (Intel Xeon).", "Together these used 14 vCPU-hours and 8 s of an H100."]}}